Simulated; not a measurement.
{"formula": "Li2PdF5", "space_group": "Cmcm", "property": "altermagnetism and spin splitting", "method": {"name": "r²SCAN", "program": "dft", "known_error": "Its classing of a given order agreed with a second analysis for all 137 antiferromagnets in our tests, so it is as sure as the calculated order and structure."}, "notes": ["The remaining notes are on the crystal's structure and ground state.", "r²SCAN can choose the wrong magnetic order, or give one to a crystal that really has none."], "caution": "The crystal's structure or ground state is in some doubt; see the notes after the results.", "values": {"is_altermagnet": false, "largest_spin_moment_within_a_sphere_μB": 0.5}, "structure": {"cell": {"a": 4.209, "b": 9.752, "c": 9.748}, "sites": [["Li", "8f", 0, 0.1196, 0.0819], ["Pd", "4c", 0, 0.7871, 0.25], ["F", "4c", 0, 0.2489, 0.25], ["F", "8f", 0, 0.0729, 0.6069], ["F", "8f", 0, 0.3478, 0.602]], "relaxed_in": "r²SCAN", "starting_structure": "a calculated one from the Alexandria database"}, "ground_state": {"method": "r²SCAN", "program": "dft", "energy_above_hull_meV_per_atom": 47, "magnetic_order": "antiferromagnetic"}, "notes_on_the_results": {"notes": ["In the calculated order, spins are opposed in all of the Pd–Pd pairs at 4.21 Å and in half at 5.31 Å. The real crystal's pattern can be another.", "It isn't an altermagnet, since a translation takes one spin's atoms to the other's, which makes the two spins' bands the same at every k-point. None of the orders that were searched is one.", "The remaining notes are on the crystal's structure and ground state.", "Without a U, the gap in r²SCAN of a compound with moments on an open d shell can be several times too narrow."]}}